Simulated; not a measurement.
{"film": "Ir", "face": "Ir(111)", "precursor": "Ir(MeCp)(chd)", "co_reactants": ["H2O2"], "abbreviations": {"MeCpH": "1-methylcyclopentadiene, C6H8", "MeCp": "methylcyclopentadienyl, C6H7", "chd": "1,3-cyclohexadiene, C6H8", "C6H6": "benzene, C6H6"}, "about": "A calculated cycle of thermal atomic layer deposition (ALD), in growth on one face of the film itself, so it says nothing of nucleation on another material. Its values are calculated, and use a measurement only where they say so. The precursor and the process may never have been tried, and volatility wasn't calculated. * marks an adsorbed species, (g) a gas and (s) a solid. Formulas show which atoms are joined, and no multiple bonds.", "caveat": "In rev-vdW-DF2's tests of this slab with Cl, CO and an adatom, a finer k-mesh than the energies' moved an energy of adsorption by up to 0.02 eV (1.0%), a wider cell (where the site was the same) by 0.05 eV (2.3%), and more held layers by 0.06 eV (2.9%), where the percentages are of those energies' mean size.", "series": ["Thermal ALD on Ir(111) with H2O2, in which the metal's precursor changes", "Thermal ALD on Ir(111) from Ir(MeCp)(chd), in which the co-reactant changes", "Thermal ALD from Ir(MeCp)(chd) and H2O2, in which the film or its face changes"], "conditions": "Ir(MeCp)(chd) at 10 Pa for 2 s, then H2O2 at 100 Pa for 10 s, each followed by 5 s in vacuum.", "method": {"slab": "The slab was cut from the crystal at rev-vdW-DF2's lattice (a = 3.859 Å), and is 11.1 Å thick, with its lowest 67% of atoms held.", "dft": "Plane-wave PAW DFT in our DFT code. Each adsorbed fragment and each step was calculated alone on a slab about 11 to 14 Å wide. Learned potentials proposed poses and paths, and rev-vdW-DF2 gave the structures and the adsorbates' harmonic vibrations. r²SCAN+rVV10, optB88-vdW and RPBE are single points on those. optB88-vdW is close kin to rev-vdW-DF2, so their agreement shows little. RPBE has no dispersion, and can leave a molecule unbound on those structures, which acts as a false barrier to its landing, so its kinetics means little for bulky precursors.", "network": "The steps were listed by rule: the loss of each ligand, the scissions of small fragments, chosen transfers of H and of ligands, and the ways to volatile products. A step outside that list may be faster. A metal complex or silane that any of our cycles doses is taken only in the pose in which it lands, even where a step makes it on the face. Some have a form that is lower by 0.2 to about 2 eV, so such a step can be far too slow. A larger ligand breaks down only by the one or two routes that a rough search with the learned potential PET-MAD found easiest, and takes H in one order. That choice matters: for one Ru precursor, adding other cycles' carbon fragments cut the growth 7 to 600 times, and the precursor's own deposition thousands of times.", "rates": "Harmonic transition-state theory, on the adsorbates' own modes less a saddle's lowest, with those under 50 cm⁻¹ raised to that, and ideal gases with their full entropy. There's no tunnelling, and equivalent paths count once. Diffusion and a molecule's landing in its adsorbed state are assumed to have no barrier. An atom joins or leaves a solid, with no barrier, as a bare adatom. On a flat face a lone one usually lies well above the solid, so the last ligand may leave more easily at a real step or island. A metal atom can also do so with one of the face's O, as at a kink, and in a further run with one halogen. Either can give etching, which may or may not be real. Where DFT's layers of a compound film's own elements, or of Al or Zn, gather into islands, atoms also pass straight between those and the solids, which can speed etching as well as growth, though a step's values are a lone adatom's. Other atoms first have to leave theirs.", "simulation": "Our own mean-field rate equations, with 15 sites a nm² and nothing fitted to measurements, ran from the clean face for up to 100 cycles. Residues can go on building up for thousands, so even a growth that isn't marked as still changing may later fall, or stop. By-products never return, one with a metal, Si or B but no C or H leaves no faster than its vapour pressure in that functional allows (where it isn't also a reactant, and the calculated solids and 100 Pa of O2 can make it up; RPBE's is often many powers of ten above the others', and can give false etching), and the face keeps its structure. In a cycle, residues stay on top and block the face, and a solid that their chemical potentials favour is only noted. The precursor was also run by itself, on the steps that all its cycles on this face share, and once more with its metal's carbides, nitrides, oxides and phosphides free to grow and one atomic layer of the film within reach. Any carbon of its own can also become graphite, with no barrier, in a third such run, and in no other. In those three its own O, and its N except on a nitride, are crowded as its other fragments are. No other solid has a surface of its own, so the model can miss the growth of an oxide that ends a real window. The cycles ended sooner only where they repeated exactly, or were very slow to integrate. Any others are marked as still changing if their deposit varied by over 5% plus 0.005 atoms a nm² in the last 30, unless they swing. A swing's mean can depend on the time steps. Bare foreign adatoms that are under 1e-20 a site name no solid, unless the face also holds islands of them, or bare carbon chains.", "crowding": "A fragment's binding weakens as in DFT's layers of it, or of one with the same two or more atoms other than H, and steeply beyond the densest, which a small cell can make too sharp for a large ligand. Any other, and NH3, is raised by the layer's spreading pressure times its van der Waals footprint, and if it's volatile by at most its binding. Any attraction in DFT's layers is left out, unless single atoms gather into islands. A gas with a calculated vapour pressure counts as volatile above 1e-4 Pa, a sharp switch that can itself start or stop the growth. Only this cycle's own layers lend their curves, so another cycle on this face may crowd the same fragment differently. A molecule that may lie on top of the layer takes almost no room, so one that evaporates slowly can pile up past a layer. A metal complex's saddle is raised as its reactants are, and any other by the mean of its two sides. There are no hydrogen bonds between unlike species, so NH3 and H2O are hindered too much. In 5678 of our rev-vdW-DF2 calculations of a fragment or a saddle in a layer of another, made after this rule was chosen, the mean rise was 0.52 eV, and 0.80 eV by this rule, whose mean error was 0.50 eV (77% of the rises' mean size). 40% of those layers were of O, CO, Cl or F, and 75% on pure metals. A full layer can jam, since a step's products need their whole size in it, which can give a false lack of growth. Growth can be very sensitive to those sizes: making one residue 7% smaller cut one cycle's a hundredfold, and giving fragments that differ only in H their own sizes, in place of one, moved some onsets by over 200 K, in several functionals alike. The model also assumes that H crowds only H, that bare metal atoms crowd only each other, that a co-reactant's own O, N, halogen, Si, B, Al or Zn species crowd only each other (but for O beside a halide or oxide precursor), and that all the rest crowd each other. In DFT's layers those groups do crowd each other. The assumption stands in for a real layer's defects and for reactions on top of it, so the groups' amounts can add up to more than a real face holds. One further run has a single group. Where a layer was calculated in two cells, and its lone fragment binds more strongly in the wider one than in the narrower, that gain counts as part of the crowding here, also for the fragments that take its curve, and so isn't in the printed steps."}, "checks_against_measurements": ["This model missed our pass mark against published processes (70% of each outcome right, and temperatures within 50 K, better than guessing their median and 75% in order). So did an earlier version, whose cases guided its changes. It ran at its own doses, on flat faces, and is fitted to no case, but wasn't built blind to any. Growth counted, self-limited or not, at any temperature that the paper tried, unless one foreign solid stayed favoured. The figures are rev-vdW-DF2's. Its new cases are too few for a pass. Of 6 processes that grew the metal, it grew it in 3, but all of those are just old cases with one more dose. In 6 that grew an oxide or a nitride, it grew no metal, but nothing else either. For 7 precursors, its temperatures of decomposition were a mean 219 K from the published ones (42% of the absolute temperature; +162 K with its sign), or 120 K (23%; +40 K) if their carbon can become graphite, against 85 K for guessing their median. Many of the published ones are only upper bounds, and one is disputed. On the old cases, which are no test of the changes, it grew the metal in 19 of the 24 that did (RPBE in 4, and rev-vdW-DF2 in 2 if every adsorbate crowds every other), and wrongly in 3 of the 11 that didn't. It was off by 78 K (16%; +58 K) in 18 lowest reported temperatures of growth, against 47 K for guessing, and by 267 K (50%; +255 K) in 8 of decomposition, or 126 K (24%; +37 K) with graphite, against 86 K. Temperatures outside 50 to 650 °C count as those ends, and without graphite 9 of the 15 precursors didn't decompose below 650 °C. Most of the processes that grew the metal burn the ligands of Ru, Rh or Ir, and none confirms the model's growth from a chloride, or of a silicide or an aluminide.", "Against the tabulated enthalpies of 26 whole reactions of 12 precursors (halides, carbonyls and RuO₄), for each molecule of precursor, the mean absolute error was 1.57 eV (47% of the mean size) in rev-vdW-DF2, 1.59 (47%) in r²SCAN+rVV10, 1.94 (57%) in optB88-vdW and 1.76 (52%) in RPBE. Every one was too far uphill in every method, so the methods' spread doesn't show this error. VASP repeated three of them in all but RPBE, and was a further 0.05 to 0.36 eV uphill (2% to 13% of the error). In rev-vdW-DF2, 93 differences between them of over 0.3 eV (5.1 on average) were 15% off, and 95% had the right sign. So rev-vdW-DF2 missed our pass mark (0.5 eV and 15%). For 3 that burn two precursors' ligands, the mean absolute error was 5.53 eV (8.9% of the mean size) in rev-vdW-DF2, 4.46 (7.1%) in r²SCAN+rVV10, 5.67 (9.1%) in optB88-vdW and 4.88 (7.8%) in RPBE. So rev-vdW-DF2 missed our pass mark (the same).", "Against 15 barriers of small molecules on Ru, Rh, Ir and NiAl, derived from measurements (three are those of functionals that match molecular beams, one of them RPBE), the mean absolute error was 0.41 eV (46% of the mean size) in rev-vdW-DF2, 0.50 (55%) in r²SCAN+rVV10, 0.35 (39%) in optB88-vdW and 0.16 (18%) in RPBE. On average rev-vdW-DF2 put the 7 from the gas 0.56 eV (77%) too low, the 5 splittings on the surface 0.29 eV (31%) too low and the 3 recombinations 0.28 eV (22%) too high. In rev-vdW-DF2, 29 differences between them of over 0.2 eV (0.87 on average) were 58% off, and 86% had the right sign. So rev-vdW-DF2 missed our pass mark (0.2 eV and 25%, with differences under 50% off and 85% right in sign). RPBE met it. Trends between faces are barely tested. No measured case had a halogen, a precursor or a large ligand, or was on Mo or a silicide.", "Against 9 binding energies of H, O and small molecules on Ru, Rh and Ir, derived from measurements, the mean absolute error was 0.33 eV (29% of the mean size) in rev-vdW-DF2, 0.49 (43%) in r²SCAN+rVV10, 0.33 (29%) in optB88-vdW and 0.29 (25%) in RPBE. In rev-vdW-DF2, all of them were too strong. RPBE's error is mostly that of NH₃ and two alkanes, which it binds too weakly or not at all. In rev-vdW-DF2, 7 differences between them of over 0.2 eV (0.61 on average) were 25% off, and 100% had the right sign. So rev-vdW-DF2 missed our pass mark (0.2 eV and 25%, with differences under 50% off and 85% right in sign). Trends between faces are barely tested. No measured case had a halogen, a precursor or a large ligand, or was on Mo or a compound."], "this_network": {"fragments": 110, "steps": {"with a saddle": 185, "with no saddle on their lowest proposed path": 2, "with an estimated top": 7, "left out for want of a value": 2}, "layers": 12, "left_out": ["CH3CH* + O* → CH3C* + OH*", "OOH* → O2* + H*"]}, "how_steps_are_given": "Each functional's list is the reaction energy and the barrier (electronic, in eV), and log10 of the rate constant per second at 200, 300 and 400 °C. All are for the bare face, and count from reactants that lie apart, so crowding changes them. A rate is the constant times each reactant's coverage, and a landing's is for one site at its dose's pressure. The bonds and the prefactor are rev-vdW-DF2's, and the prefactor goes with the electronic barrier at 300 °C. The lists of fastest steps rank only scissions, chosen transfers and desorption, and not additions or most other reverse steps, which may be faster.", "cycle": {"simulation": "rev-vdW-DF2's at 300 °C", "outcome": "self-limited growth", "its last cycle's balance for each Ir atom, to two figures, without traces but with side reactions, which an endless supply of gas can make huge": "Ir(MeCp)(chd)(g) + 34 H2O2(g) → Ir(s) + 0.22 C6H6(g) + 11 CO2(g) + 1.1 H2(g) + 3.2 O2(g) + 40 H2O(g)", "route": "One closed route along that cycle's net flows, for one unit of Ir. Others run beside it, so its net reaction needn't be the balance.", "net": {"reaction": "Ir(MeCp)(chd)(g) + 63/2 H2O2(g) → Ir(s) + 12 CO2(g) + 39 H2O(g)", "electronic energy, and free energy at 200, 300 and 400 °C with each gas at 1 bar, in eV": {"rev-vdW-DF2": [-98.15, -110.78, -113.28, -115.71], "r²SCAN+rVV10": [-101.66, -114.29, -116.79, -119.22], "optB88-vdW": [-98.08, -110.71, -113.21, -115.64], "RPBE": [-100.78, -113.42, -115.92, -118.35]}, "agreement": "The functionals agree on the sign at 300 °C, where they differ by up to 3.58 eV, or 3% of its mean size.", "by_other_methods": {"about": "Enthalpy at 298 K, partly from measurement. The gases and the solid's free atoms are in each method, in Gaussians, with rev-vdW-DF2's vibrations. The atoms condense by their elements' measured enthalpies of sublimation (CRC Handbook, 2000), and a compound forms from its elements in rev-vdW-DF2. It has no spin–orbit coupling, whose lowering of a heavy atom would put deposition further downhill. No rate or simulation uses it. Against the tabulated enthalpies of 12 reductions of gaseous halides and oxides by H₂, the mean absolute error was 0.46 eV (20% of the mean size) in ωB97M-V, 0.55 (23%) in ωB97M(2) and 0.35 (15%) in CCSD(T). So ωB97M-V missed our pass mark (0.5 eV and 15%). On the 26 reactions by which the slabs' methods were checked, the mean absolute error was 0.72 eV (21% of the mean size) in ωB97M-V, 0.85 (25%) in ωB97M(2) and 0.32 (9.4%) in CCSD(T). On the 3 that burn ligands, the mean absolute error was 1.68 eV (2.7% of the mean size) in ωB97M-V, 1.68 (2.7%) in ωB97M(2) and 0.32 (2.1%) in CCSD(T) (on the 1 that gave a value). No scored case had Rh or Ir.", "enthalpy_at_25_°C_eV": {"CCSD(T)": -104.78, "ωB97M-V": -103.17, "ωB97M(2)": -104.07}}}, "doses": [{"dose": "Ir(MeCp)(chd)", "sum": "Ir(MeCp)(chd)(g) + 25/6 O* → Ir(s) + 2 CCHCHCHC* + 2/3 CCHC* + 25/6 H2O(g)", "steps": [{"step": "Ir(MeCp)(chd)(g) → Ir(MeCp)(chd)*", "rev-vdW-DF2": [-1.18, 0.0, 3.6, 3.6, 3.6], "r²SCAN+rVV10": [-1.57, 0.0, 3.6, 3.6, 3.6], "optB88-vdW": [-1.26, 0.0, 3.6, 3.6, 3.6], "RPBE": [0.53, 0.53, -7.6, -6.5, -5.7]}, {"step": "Ir(MeCp)(chd)* → Ir(chd)* + (MeCp)*", "note": "Its top isn't a converged saddle, but is held where a learned potential's was.", "rev-vdW-DF2": [-2.94, 0.32, 9.7, 10.1, 10.4], "r²SCAN+rVV10": [-3.18, 0.25, 10.5, 10.8, 11.0], "optB88-vdW": [-2.81, 0.43, 8.5, 9.1, 9.6], "RPBE": [-2.25, 1.01, 2.3, 4.0, 5.2], "log10_prefactor": 12.9}, {"step": "Ir(chd)* → Ir(cyclo[CH2CHCHCHCHCH])* + H*", "rev-vdW-DF2": [-0.08, 0.57, 8.1, 8.8, 9.4], "r²SCAN+rVV10": [-0.14, 0.59, 7.8, 8.7, 9.2], "optB88-vdW": [-0.04, 0.58, 8.0, 8.8, 9.3], "RPBE": [0.04, 0.87, 4.9, 6.2, 7.2], "bonds_at_the_saddle": "C–H 1.53 Å", "log10_prefactor": 13.9}, {"step": "Ir(cyclo[CH2CHCHCHCHCH])* → Ir* + cyclo[CH2CHCHCHCHCH]*", "rev-vdW-DF2": [0.1, 0.68, 4.5, 5.6, 6.4], "r²SCAN+rVV10": [0.0, 0.62, 5.2, 6.2, 6.9], "optB88-vdW": [0.19, 0.78, 3.5, 4.8, 5.7], "RPBE": [0.91, 1.55, -4.7, -2.0, -0.1], "bonds_at_the_saddle": "Ir–C 2.31 Å", "log10_prefactor": 11.6}, {"step": "cyclo[CH2CHCHCHCHCH]* → C6H6* + H*", "rev-vdW-DF2": [-0.47, 0.44, 9.3, 9.9, 10.4], "r²SCAN+rVV10": [-0.54, 0.41, 9.6, 10.2, 10.6], "optB88-vdW": [-0.41, 0.54, 8.2, 9.0, 9.6], "RPBE": [-0.35, 0.55, 8.1, 9.0, 9.6], "bonds_at_the_saddle": "C–H 1.50 Å", "log10_prefactor": 13.8}, {"step": "(MeCp)* → cyclo[C(CH2)CHCHCHCH]* + H*", "rev-vdW-DF2": [-0.49, 0.51, 9.1, 9.9, 10.4], "r²SCAN+rVV10": [-0.62, 0.43, 9.9, 10.5, 11.0], "optB88-vdW": [-0.43, 0.61, 8.0, 9.0, 9.6], "RPBE": [-0.32, 0.66, 7.5, 8.5, 9.3], "bonds_at_the_saddle": "C–H 1.38 Å", "log10_prefactor": 14.3}, {"step": "cyclo[C(CH2)CHCHCHCH]* → cyclo[C(CH)CHCHCHCH]* + H*", "rev-vdW-DF2": [0.59, 1.1, 2.6, 4.4, 5.7], "r²SCAN+rVV10": [0.54, 1.11, 2.6, 4.4, 5.7], "optB88-vdW": [0.68, 1.21, 1.4, 3.4, 4.9], "RPBE": [0.67, 1.19, 1.7, 3.7, 5.1], "bonds_at_the_saddle": "C–H 1.51 Å", "log10_prefactor": 14.1}, {"step": "C6H6* → cyclo[CCHCHCHCHCH]* + H*", "rev-vdW-DF2": [0.56, 1.2, 2.2, 4.2, 5.7], "r²SCAN+rVV10": [0.47, 1.16, 2.6, 4.5, 5.9], "optB88-vdW": [0.62, 1.29, 1.2, 3.4, 4.9], "RPBE": [0.6, 1.26, 1.6, 3.7, 5.2], "bonds_at_the_saddle": "C–H 1.58 Å", "log10_prefactor": 14.7}, {"step": "cyclo[C(CH)CHCHCHCH]* → cyclo[C(C)CHCHCHCH]* + H*", "rev-vdW-DF2": [0.02, 0.63, 7.7, 8.7, 9.4], "r²SCAN+rVV10": [-0.04, 0.61, 8.0, 8.9, 9.6], "optB88-vdW": [0.08, 0.71, 6.9, 8.0, 8.8], "RPBE": [0.07, 0.69, 7.1, 8.2, 9.0], "bonds_at_the_saddle": "C–H 1.49 Å", "log10_prefactor": 14.3}, {"step": "cyclo[CCHCHCHCHCH]* → cyclo[CCCHCHCHCH]* + H*", "rev-vdW-DF2": [0.26, 1.01, 3.8, 5.6, 6.9], "r²SCAN+rVV10": [0.37, 1.17, 2.1, 4.2, 5.7], "optB88-vdW": [0.09, 0.84, 5.6, 7.1, 8.1], "RPBE": [-0.25, 0.51, 9.1, 10.0, 10.7], "bonds_at_the_saddle": "C–H 1.23 Å", "log10_prefactor": 14.5}, {"step": "cyclo[CCCHCHCHCH]* → CCHCHCHCHC*", "rev-vdW-DF2": [-0.6, 1.0, 3.3, 5.1, 6.3], "r²SCAN+rVV10": [-0.85, 1.04, 2.9, 4.7, 6.0], "optB88-vdW": [-0.36, 1.08, 2.5, 4.4, 5.7], "RPBE": [-0.09, 1.03, 3.0, 4.8, 6.1], "bonds_at_the_saddle": "C–C 1.85 Å", "log10_prefactor": 13.9}, {"step": "cyclo[C(C)CHCHCHCH]* → cyclo[C(C)CCHCHCH]* + H*", "rev-vdW-DF2": [0.34, 0.98, 4.6, 6.3, 7.4], "r²SCAN+rVV10": [0.34, 1.02, 4.2, 5.9, 7.1], "optB88-vdW": [0.28, 0.96, 4.9, 6.5, 7.6], "RPBE": [0.17, 0.84, 6.1, 7.5, 8.5], "bonds_at_the_saddle": "C–H 1.47 Å", "log10_prefactor": 14.9}, {"step": "cyclo[C(C)CCHCHCH]* → CCHCHCHCC*", "rev-vdW-DF2": [-0.29, 0.95, 4.1, 5.8, 7.0], "r²SCAN+rVV10": [-0.3, 1.03, 3.2, 5.1, 6.4], "optB88-vdW": [-0.37, 0.93, 4.3, 6.0, 7.2], "RPBE": [-0.51, 0.8, 5.7, 7.1, 8.2], "bonds_at_the_saddle": "C–C 1.96 Å", "log10_prefactor": 14.2}, {"step": "CCHCHCHCHC* → CCHCHCHCC* + H*", "rev-vdW-DF2": [0.47, 1.58, -1.3, 1.4, 3.4], "r²SCAN+rVV10": [0.55, 1.74, -3.0, 0.0, 2.2], "optB88-vdW": [0.34, 1.5, -0.5, 2.1, 4.0], "RPBE": [0.12, 1.29, 1.7, 4.0, 5.5], "bonds_at_the_saddle": "C–H 1.41 Å", "log10_prefactor": 15.3}, {"step": "CCHCHCHCC* → CCHCHCHC* + C*", "times": "2", "rev-vdW-DF2": [-0.56, 0.9, 4.0, 5.6, 6.7], "r²SCAN+rVV10": [-0.75, 0.92, 3.8, 5.4, 6.6], "optB88-vdW": [-0.4, 1.0, 3.0, 4.8, 6.0], "RPBE": [-0.23, 1.04, 2.5, 4.4, 5.7], "bonds_at_the_saddle": "C–C 1.92 Å", "log10_prefactor": 13.5}, {"step": "C* + H* → CH*", "times": "2/3", "rev-vdW-DF2": [-0.47, 0.63, 6.5, 7.6, 8.4], "r²SCAN+rVV10": [-0.37, 0.68, 6.0, 7.2, 8.1], "optB88-vdW": [-0.5, 0.66, 6.2, 7.3, 8.2], "RPBE": [-0.54, 0.62, 6.6, 7.7, 8.5], "bonds_at_the_saddle": "C–H 1.53 Å", "log10_prefactor": 13.2}, {"step": "CH* + C* → CHC*", "times": "2/3", "rev-vdW-DF2": [0.72, 1.44, -2.3, 0.4, 2.3], "r²SCAN+rVV10": [0.79, 1.53, -3.2, -0.4, 1.6], "optB88-vdW": [0.68, 1.41, -2.0, 0.6, 2.5], "RPBE": [0.65, 1.41, -2.0, 0.7, 2.5], "bonds_at_the_saddle": "C–C 2.29 Å", "log10_prefactor": 13.0}, {"step": "CHC* + C* → CCHC*", "times": "2/3", "rev-vdW-DF2": [-0.1, 1.11, 1.5, 3.5, 5.0], "r²SCAN+rVV10": [0.05, 1.27, -0.2, 2.1, 3.7], "optB88-vdW": [-0.11, 1.09, 1.7, 3.7, 5.1], "RPBE": [-0.14, 1.11, 1.4, 3.4, 4.9], "bonds_at_the_saddle": "C–C 2.21 Å", "log10_prefactor": 13.2}, {"step": "Ir* → Ir(s)", "reaction_energy_eV": {"rev-vdW-DF2": -1.83, "r²SCAN+rVV10": -1.93, "optB88-vdW": -1.73, "RPBE": -1.72}}, {"step": "H* + O* → OH*", "times": "25/3", "rev-vdW-DF2": [0.26, 1.18, 1.0, 3.1, 4.6], "r²SCAN+rVV10": [0.29, 1.33, -0.6, 1.8, 3.5], "optB88-vdW": [0.25, 1.21, 0.7, 2.9, 4.4], "RPBE": [0.2, 1.17, 1.1, 3.2, 4.7], "bonds_at_the_saddle": "O–H 1.43 Å", "log10_prefactor": 13.5}, {"step": "2 OH* → H2O* + O*", "times": "25/6", "rev-vdW-DF2": [-0.49, 0.0, 13.0, 13.1, 13.1], "r²SCAN+rVV10": [-0.47, 0.0, 13.0, 13.1, 13.1], "optB88-vdW": [-0.48, 0.0, 13.0, 13.1, 13.1], "RPBE": [-0.58, 0.0, 13.0, 13.1, 13.1], "bonds_at_the_saddle": "O–H 1.23 Å, H–O 1.20 Å", "log10_prefactor": 13.1}, {"step": "H2O* → H2O(g)", "times": "25/6", "rev-vdW-DF2": [0.53, 0.53, 10.0, 10.8, 11.3], "r²SCAN+rVV10": [0.7, 0.7, 8.2, 9.3, 10.1], "optB88-vdW": [0.52, 0.52, 10.1, 10.9, 11.4], "RPBE": [0.08, 0.08, 13.0, 13.1, 13.1], "log10_prefactor": 15.5}]}, {"dose": "H2O2", "sum": "2 CCHCHCHC* + 63/2 H2O2(g) + 2/3 CCHC* → 12 CO2(g) + 209/6 H2O(g) + 25/6 O*", "steps": [{"step": "H2O2(g) → H2O2*", "times": "63/2", "rev-vdW-DF2": [-0.66, 0.0, 5.1, 5.1, 5.1], "r²SCAN+rVV10": [-0.84, 0.0, 5.1, 5.1, 5.1], "optB88-vdW": [-0.66, 0.0, 5.1, 5.1, 5.1], "RPBE": [-0.08, 0.0, 2.8, 2.9, 2.9]}, {"step": "CCHC* → CHC* + C*", "times": "2/3", "rev-vdW-DF2": [0.1, 1.2, 1.4, 3.6, 5.1], "r²SCAN+rVV10": [-0.05, 1.22, 1.3, 3.5, 5.0], "optB88-vdW": [0.11, 1.19, 1.5, 3.7, 5.2], "RPBE": [0.14, 1.25, 0.9, 3.2, 4.8], "bonds_at_the_saddle": "C–C 2.21 Å", "log10_prefactor": 14.2}, {"step": "H2O2* → 2 OH*", "times": "63/2", "rev-vdW-DF2": [-2.38, 0.07, 12.1, 12.3, 12.4], "r²SCAN+rVV10": [-2.59, 0.11, 11.8, 12.0, 12.1], "optB88-vdW": [-2.38, 0.07, 12.2, 12.3, 12.4], "RPBE": [-2.07, 0.14, 11.4, 11.7, 11.8], "bonds_at_the_saddle": "O–O 1.58 Å", "log10_prefactor": 12.9}, {"step": "2 OH* → H2O* + O*", "times": "209/6", "values": "as above"}, {"step": "CCHCHCHC* + O* → CCHCH(O)CHC*", "times": "2", "rev-vdW-DF2": [0.71, 1.25, -1.2, 1.1, 2.8], "r²SCAN+rVV10": [0.72, 1.4, -2.8, -0.2, 1.6], "optB88-vdW": [0.77, 1.26, -1.2, 1.1, 2.7], "RPBE": [0.76, 1.26, -1.3, 1.0, 2.7], "bonds_at_the_saddle": "C–O 2.01 Å", "log10_prefactor": 12.1}, {"step": "CCHCH(O)CHC* → CCHCHO* + CHC*", "times": "2", "rev-vdW-DF2": [0.11, 0.87, 5.2, 6.7, 7.8], "r²SCAN+rVV10": [0.01, 0.9, 4.9, 6.5, 7.6], "optB88-vdW": [0.09, 0.84, 5.5, 7.0, 8.0], "RPBE": [-0.01, 0.87, 5.2, 6.8, 7.9], "bonds_at_the_saddle": "C–C 2.26 Å", "log10_prefactor": 14.4}, {"step": "CCHCHO* → CCHCO* + H*", "times": "2", "rev-vdW-DF2": [-0.08, 0.65, 7.9, 8.9, 9.6], "r²SCAN+rVV10": [-0.07, 0.68, 7.5, 8.5, 9.3], "optB88-vdW": [-0.04, 0.71, 7.1, 8.3, 9.1], "RPBE": [-0.16, 0.56, 8.8, 9.6, 10.2], "bonds_at_the_saddle": "C–H 1.46 Å", "log10_prefactor": 14.5}, {"step": "CCHCO* → CHC* + CO*", "times": "2", "rev-vdW-DF2": [-0.43, 0.69, 6.9, 8.1, 8.9], "r²SCAN+rVV10": [-0.61, 0.68, 7.0, 8.2, 9.0], "optB88-vdW": [-0.43, 0.67, 7.1, 8.3, 9.1], "RPBE": [-0.52, 0.69, 6.9, 8.2, 9.0], "bonds_at_the_saddle": "C–C 2.06 Å", "log10_prefactor": 14.2}, {"step": "CHC* + O* → CHCO*", "times": "14/3", "rev-vdW-DF2": [-0.66, 1.32, -1.1, 1.3, 3.0], "r²SCAN+rVV10": [-0.48, 1.48, -2.9, -0.1, 1.8], "optB88-vdW": [-0.74, 1.29, -0.9, 1.5, 3.2], "RPBE": [-0.95, 1.3, -1.0, 1.5, 3.1], "bonds_at_the_saddle": "C–O 2.00 Å", "log10_prefactor": 12.9}, {"step": "CHCO* → CO* + CH*", "times": "14/3", "rev-vdW-DF2": [-1.31, 0.41, 9.4, 10.1, 10.6], "r²SCAN+rVV10": [-1.49, 0.37, 9.9, 10.5, 10.9], "optB88-vdW": [-1.3, 0.44, 9.2, 9.9, 10.4], "RPBE": [-1.37, 0.39, 9.6, 10.3, 10.8], "bonds_at_the_saddle": "C–C 1.66 Å", "log10_prefactor": 13.7}, {"step": "H2O* → H2O(g)", "times": "209/6", "values": "as above"}, {"step": "CH* + O* → HCO*", "times": "14/3", "rev-vdW-DF2": [0.29, 1.7, -4.9, -1.7, 0.5], "r²SCAN+rVV10": [0.35, 1.84, -6.3, -2.9, -0.5], "optB88-vdW": [0.21, 1.69, -4.7, -1.6, 0.6], "RPBE": [0.12, 1.67, -4.5, -1.4, 0.8], "bonds_at_the_saddle": "C–O 1.88 Å", "log10_prefactor": 13.2}, {"step": "HCO* → CO* + H*", "times": "14/3", "rev-vdW-DF2": [-1.07, 0.51, 8.8, 9.6, 10.2], "r²SCAN+rVV10": [-1.16, 0.61, 7.7, 8.8, 9.5], "optB88-vdW": [-1.07, 0.5, 8.9, 9.7, 10.3], "RPBE": [-1.24, 0.36, 10.4, 10.9, 11.3], "bonds_at_the_saddle": "C–H 1.18 Å", "log10_prefactor": 14.1}, {"step": "C* + O* → CO*", "times": "2/3", "rev-vdW-DF2": [-1.25, 1.87, -6.5, -3.0, -0.6], "r²SCAN+rVV10": [-1.18, 2.06, -8.5, -4.7, -2.0], "optB88-vdW": [-1.36, 1.87, -6.5, -3.0, -0.6], "RPBE": [-1.66, 1.83, -6.0, -2.6, -0.3], "bonds_at_the_saddle": "C–O 1.82 Å", "log10_prefactor": 13.4}, {"step": "CO* + O* → CO2*", "times": "12", "rev-vdW-DF2": [0.8, 1.28, -0.9, 1.5, 3.2], "r²SCAN+rVV10": [0.99, 1.42, -2.3, 0.4, 2.2], "optB88-vdW": [0.75, 1.3, -1.0, 1.4, 3.0], "RPBE": [0.36, 1.35, -1.5, 1.0, 2.7], "bonds_at_the_saddle": "O–C 1.76 Å", "log10_prefactor": 12.8}, {"step": "CO2* → CO2(g)", "times": "12", "rev-vdW-DF2": [0.17, 0.17, 12.3, 12.5, 12.6], "r²SCAN+rVV10": [0.26, 0.26, 11.4, 11.7, 11.9], "optB88-vdW": [0.22, 0.22, 11.8, 12.0, 12.2], "RPBE": [-0.1, 0.0, 13.0, 13.1, 13.1], "log10_prefactor": 14.0}, {"step": "H* + O* → OH*", "times": "20/3", "values": "as above"}]}]}, "competing_reactions": {"fastest_steps_of_each_reactant_and_ligand": {"Ir(MeCp)(chd)*": [{"step": "Ir(MeCp)(chd)* → Ir(chd)* + (MeCp)*", "values": "as above"}, {"step": "Ir(MeCp)(chd)* → Ir(cyclo[CH2CHCHCHCHCH])(MeCp)* + H*", "rev-vdW-DF2": [-2.83, 0.49, 8.9, 9.8, 10.4], "r²SCAN+rVV10": [-3.16, 0.63, 7.4, 8.5, 9.3], "optB88-vdW": [-2.6, 0.49, 9.0, 9.8, 10.4], "RPBE": [-1.2, 0.03, 13.0, 13.1, 13.1], "bonds_at_the_saddle": "C–H 1.60 Å", "log10_prefactor": 14.1}, {"step": "Ir(MeCp)(chd)* → Ir(cyclo[C(CH2)CHCHCHCH])(chd)* + H*", "rev-vdW-DF2": [-2.82, 0.6, 7.7, 8.8, 9.5], "r²SCAN+rVV10": [-3.1, 0.62, 7.5, 8.6, 9.3], "optB88-vdW": [-2.63, 0.71, 6.6, 7.8, 8.7], "RPBE": [-1.71, 0.58, 8.0, 9.0, 9.7], "bonds_at_the_saddle": "C–H 1.44 Å", "log10_prefactor": 14.1}, {"step": "Ir(MeCp)(chd)* → Ir(MeCp)(chd)(g)", "rev-vdW-DF2": [1.18, 1.18, 5.9, 8.1, 9.6], "r²SCAN+rVV10": [1.57, 1.57, 1.8, 4.6, 6.6], "optB88-vdW": [1.26, 1.26, 5.0, 7.3, 8.9], "RPBE": [-0.53, 0.0, 13.0, 13.1, 13.1], "log10_prefactor": 18.5}], "H2O2*": [{"step": "H2O2* → 2 OH*", "values": "as above"}, {"step": "H2O2* → H2O2(g)", "rev-vdW-DF2": [0.66, 0.66, 9.1, 10.2, 10.9], "r²SCAN+rVV10": [0.84, 0.84, 7.1, 8.6, 9.5], "optB88-vdW": [0.66, 0.66, 9.0, 10.1, 10.9], "RPBE": [0.08, 0.08, 13.0, 13.1, 13.1], "log10_prefactor": 16.0}, {"step": "H2O2* → OOH* + H*", "note": "In DFT further bonds parted beyond its top.", "rev-vdW-DF2": [-0.04, 0.55, 8.3, 9.1, 9.6], "r²SCAN+rVV10": [-0.06, 0.63, 7.6, 8.4, 9.0], "optB88-vdW": [-0.07, 0.58, 8.1, 8.8, 9.4], "RPBE": [0.01, 0.63, 7.5, 8.4, 9.0], "bonds_at_the_saddle": "O–H 1.40 Å", "log10_prefactor": 13.9}], "(MeCp)*": [{"step": "(MeCp)* → cyclo[C(CH2)CHCHCHCH]* + H*", "values": "as above"}, {"step": "(MeCp)* + O* → cyclo[C(CH2)CHCHCHCH]* + OH*", "rev-vdW-DF2": [-0.23, 1.1, 2.5, 4.3, 5.6], "r²SCAN+rVV10": [-0.33, 1.15, 2.0, 3.9, 5.2], "optB88-vdW": [-0.18, 1.11, 2.4, 4.3, 5.5], "RPBE": [-0.12, 1.13, 2.2, 4.0, 5.4], "bonds_at_the_saddle": "C–H 1.46 Å, H–O 1.13 Å", "log10_prefactor": 14.0}], "chd*": [{"step": "chd* → cyclo[CH2CHCHCHCHCH]* + H*", "rev-vdW-DF2": [-0.48, 0.44, 9.2, 9.8, 10.3], "r²SCAN+rVV10": [-0.6, 0.4, 9.6, 10.2, 10.6], "optB88-vdW": [-0.42, 0.53, 8.2, 9.0, 9.6], "RPBE": [-0.35, 0.56, 7.9, 8.8, 9.4], "bonds_at_the_saddle": "C–H 1.48 Å", "log10_prefactor": 13.7}, {"step": "chd* → chd(g)", "rev-vdW-DF2": [2.53, 2.53, -7.9, -3.2, 0.0], "r²SCAN+rVV10": [2.96, 2.96, -12.5, -7.0, -3.3], "optB88-vdW": [2.38, 2.38, -6.3, -1.9, 1.1], "RPBE": [0.81, 0.81, 10.5, 11.9, 12.9], "log10_prefactor": 19.0}]}, "the_precursor_alone": {"about": "One dose and purge of the precursor on the clean face at 400 °C, in rev-vdW-DF2's simulation.", "gases_given_off_less_taken_up_per_nm2": {"H2(g)": 6.2, "Ir(MeCp)(chd)(g)": -1.7, "C6H6(g)": 0.55}, "left_on_each_nm2": {"CCHCHCHC*": 2.6, "CCHCHC*": 0.82, "C*": 0.56}, "one_of_its_routes": "Ir(MeCp)(chd)(g) → Ir(s) + C6H6(g) + CCHCHCHC* + 3 H2(g) + C*", "steps": [{"step": "Ir(MeCp)(chd)(g) → Ir(MeCp)(chd)*", "values": "as above"}, {"step": "Ir(MeCp)(chd)* → Ir(chd)* + (MeCp)*", "values": "as above"}, {"step": "Ir(chd)* → Ir(cyclo[CH2CHCHCHCHCH])* + H*", "values": "as above"}, {"step": "Ir(cyclo[CH2CHCHCHCHCH])* → Ir* + cyclo[CH2CHCHCHCHCH]*", "values": "as above"}, {"step": "cyclo[CH2CHCHCHCHCH]* → C6H6* + H*", "values": "as above"}, {"step": "(MeCp)* → cyclo[C(CH2)CHCHCHCH]* + H*", "values": "as above"}, {"step": "cyclo[C(CH2)CHCHCHCH]* → cyclo[C(CH)CHCHCHCH]* + H*", "values": "as above"}, {"step": "C6H6* → C6H6(g)", "rev-vdW-DF2": [2.29, 2.29, -6.0, -1.8, 1.1], "r²SCAN+rVV10": [2.73, 2.73, -10.8, -5.8, -2.3], "optB88-vdW": [2.04, 2.04, -3.4, 0.3, 2.9], "RPBE": [0.5, 0.5, 13.0, 13.1, 13.1], "log10_prefactor": 18.3}, {"step": "cyclo[C(CH)CHCHCHCH]* → cyclo[C(C)CHCHCHCH]* + H*", "values": "as above"}, {"step": "cyclo[C(C)CHCHCHCH]* → cyclo[C(C)CCHCHCH]* + H*", "values": "as above"}, {"step": "cyclo[C(C)CCHCHCH]* → CCHCHCHCC*", "values": "as above"}, {"step": "CCHCHCHCC* → CCHCHCHC* + C*", "values": "as above"}, {"step": "2 H* → H2*", "times": "3", "rev-vdW-DF2": [0.96, 1.01, 4.0, 6.0, 7.3], "r²SCAN+rVV10": [1.18, 1.19, 2.2, 4.4, 6.0], "optB88-vdW": [0.88, 0.95, 4.7, 6.5, 7.8], "RPBE": [0.77, 0.93, 4.9, 6.7, 7.9], "bonds_at_the_saddle": "H–H 0.76 Å", "log10_prefactor": 14.9}, {"step": "H2* → H2(g)", "times": "3", "rev-vdW-DF2": [0.05, 0.05, 11.1, 11.0, 11.0], "r²SCAN+rVV10": [0.06, 0.06, 11.0, 10.9, 10.9], "optB88-vdW": [0.06, 0.06, 11.0, 10.9, 10.9], "RPBE": [-0.02, 0.0, 11.8, 11.6, 11.5], "log10_prefactor": 11.4}, {"step": "Ir* → Ir(s)", "values": "as above"}]}, "by_thermodynamics": {"about": "Each reactant's most favourable overall reaction by itself or with the film, whatever its rate, among the calculated solids and this network's gases, by rev-vdW-DF2's free energy at 300 °C.", "Ir(MeCp)(chd)": {"reaction": "Ir(MeCp)(chd)(g) → Ir(s) + 33/4 C(s) + 15/4 CH4(g)", "electronic energy, and free energy at 200, 300 and 400 °C with each gas at 1 bar, in eV": {"rev-vdW-DF2": [-5.45, -7.22, -7.55, -7.87], "r²SCAN+rVV10": [-5.63, -7.41, -7.73, -8.05], "optB88-vdW": [-5.64, -7.41, -7.74, -8.06], "RPBE": [-4.45, -6.23, -6.56, -6.87]}, "agreement": "The functionals agree on the sign at 300 °C, where they differ by up to 1.18 eV, or 16% of its mean size."}, "H2O2": {"reaction": "1/2 Ir(s) + H2O2(g) → 1/2 IrO2(s) + H2O(g)", "electronic energy, and free energy at 200, 300 and 400 °C with each gas at 1 bar, in eV": {"rev-vdW-DF2": [-2.42, -2.28, -2.25, -2.22], "r²SCAN+rVV10": [-2.63, -2.5, -2.47, -2.43], "optB88-vdW": [-2.54, -2.4, -2.37, -2.34], "RPBE": [-2.03, -1.9, -1.87, -1.83]}, "agreement": "The functionals agree on the sign at 300 °C, where they differ by up to 0.60 eV, or 27% of its mean size."}}, "decomposition_in_the_gas": {"method": "Single points in Gaussian bases in our DFT code, on PBE0-D3(BJ) structures, for the single steps that a search with the learned potential OrbMol-v2 found likeliest. Saddles have transition-state theory's rates, and bonds that break without one a ceiling, from rejoining at every collision. The rates are for 10 Pa of the vapour in 100 Pa of N2, and are forward ones alone, so less is lost where the products rejoin. Surfaces, chains and routes of several steps aren't counted, and can be far faster. Against 5 measured rates of silanes' and aluminium alkyls' eliminations at high pressure, the rates were off by a mean factor of 18.1 in ωB97M-V, 19.8 in PBE0-D3(BJ) and 86.0 in r²SCAN-D4. As free-energy barriers, in ωB97M-V, 8 differences between them of over 0.2 eV (0.68 on average) were 29% off, and 100% had the right sign. So ωB97M-V missed our pass mark (tenfold, with differences under 50% off and 85% right in sign). No transition metal's rate was checked, nor the slowing at low pressure. These rates aren't in the simulation.", "Ir(MeCp)(chd)": {"fastest_at_400_°C": "Ir(MeCp)(chd) → IrH(chd) + cyclo[C(CH2)CHCHCHCH]", "doubts": ["A cyclic diene can pass its hydrogens to the metal and on to another ligand, or lose them as H2, in several steps, which the total lacks."], "log10 of a ceiling on the calculated channels' forward rate per second at 200, 300 and 400 °C": {"ωB97M-V": [-22.2, -14.9, -9.7], "PBE0-D3(BJ)": [-22.1, -14.8, -9.7], "r²SCAN-D4": [-19.7, -12.8, -7.9], "ωB97M(2)": [-24.3, -16.7, -11.3], "CCSD(T)": [-21.0, -13.8, -8.8]}}, "H2O2": {"fastest_at_400_°C": "H2O2 → 2 OH", "doubts": ["The total lacks H2O2 → H2 + O2, which has no rate but may be faster."], "log10 of a ceiling on the calculated channels' forward rate per second at 200, 300 and 400 °C": {"ωB97M-V": [-11.9, -8.1, -5.5], "PBE0-D3(BJ)": [-11.1, -7.5, -4.9], "r²SCAN-D4": [-10.5, -7.0, -4.5], "ωB97M(2)": [-12.1, -8.3, -5.6], "CCSD(T)": [-11.5, -7.8, -5.2]}}}}, "simulated_growth": {"about": "Simulated every 25 °C. Growth is the metal's atoms a nm² in the last cycle, and counts from 0.15. It's unlimited, as in chemical vapour deposition, if it's over 30 or if a dose of the precursor by itself still deposits over a quarter as much after 200 to 1,900 s of it, on the shared steps, which lack any traps or routes that this cycle's add. That deposit may then still be changing, by tenfold or more. What one reactant deposits otherwise is named at about that share, and etching is a net loss of the metal. Such rates assume an endless supply of gas. Self-limited growth needn't be saturated, since the cycle may clear the residues that stop a reactant by itself. A window is where growth is self-limited, the metal's share of the deposit is within 9 at.% of the film's, the precursor doesn't go on depositing with its residues, and no foreign solid is named. One is named only if it's favoured at the end of every dose (in unlimited growth, of the precursor's), among the elements and the incomplete set of compounds, nearly all binary, that were calculated. The face also has to hold over one atom a nm² of each of its foreign elements, even if only in whole ligands, so a solid may be favoured within a window too. Of several, the one that gains most for each of its atoms is named, though another may be more stable. Wherever growth passed those tests as self-limited, up to five cycles were also run with the precursor's dose 100 times as long, and likewise with that of any co-reactant with Al or Zn. The precursor's part of a deposit is its metal, and that co-reactant's is all the rest. Unless that part was then under 4.5 atoms a nm², or under 7.5 times the usual growth, whole runs followed with the dose 10 and 100 times as long, and one that swings gives its mean. A rise from one length to the next is steep if each usual dose's length adds over 0.15 atoms a nm², and over a quarter of the usual growth. Growth doesn't count as self-limited where that part passes 45 atoms a nm² (80 for the precursor on a metal, with a co-reactant of Si or B, or with one of Al or Zn where the precursor alone deposits under 0.15) with or after a steep rise, even if it then levels off. Where the hundredfold dose gave under 45, but over 13.5 and over 22.5 times the usual growth, a dose 1,000 times as long was run too, which counts only if its own rise is steep. All those runs start from the clean face, which a longer dose can poison sooner, so a rise can be missed. The amounts are given up to 400 °C, and not for the further runs. All four functionals put every checked deposition from a halide, a carbonyl or RuO4 too far uphill, by about half of its enthalpy's mean size, so a lack of growth, or etching, may be false even where they agree.", "doubt": "The precursor's carbon has no sink in the model's main runs, so any that stays shuts the face, and limits the growth by assumption. A lack of deposition by the precursor alone, or a window's upper end, is therefore no sign that it's stable. In the other limit, if its carbon can also become graphite with no barrier, which may be too easy, the precursor alone first goes on depositing at 425 °C in rev-vdW-DF2. Only bare C atoms and chains become graphite, so any other fragments can jam the face, and delay that by over 100 K. IrO2 or IrO3 leaves as fast as its vapour pressure in the model allows at 325 to 600 and 650 °C in rev-vdW-DF2; 500 to 650 °C in r²SCAN+rVV10; 325 to 650 °C in optB88-vdW. That rate is an upper bound, and the pressure can be several powers of ten off, so any etching, onset or end of growth there is unsure. Up to 400 °C the film is etched as IrO3 in only some functionals (400 °C in rev-vdW-DF2; 100 to 400 °C in RPBE), so that may be their error. At 100 °C that gas's vapour pressure is about 1e-16 Pa in rev-vdW-DF2, 1e-25 Pa in r²SCAN+rVV10, 1e-17 Pa in optB88-vdW and 1e3 Pa in RPBE. Whether rev-vdW-DF2 has a window rests on which adsorbates are assumed to crowd each other.", "rev-vdW-DF2": {"outcomes": {"50 to 100 °C": "no growth of Ir, with solid C favoured", "125 °C": "no growth of Ir, with solid IrO2 favoured", "150 to 200 °C": "self-limited growth, with solid C favoured", "225 to 350 °C": "self-limited growth", "375 °C": "no growth of Ir", "400 to 650 °C": "etching"}, "°C": [100, 150, 200, 250, 300, 350, 400], "Ir in a cycle": [0, 0.84, 0.49, 1.3, 1.8, 1.3, -5.0], "Ir from the precursor alone, with no sink for its carbon": [0, 0, 0, 0, 0, 0, 0], "Ir from the precursor alone, if its residues can form solids, and its carbon graphite, with no barrier": [0, 0, 0, 0, 0, 0, 0], "still_changing_in_the_last_cycle": "175 to 225 °C", "earlier_cycles_that_did_grow_where_the_last_doesn't,_if_ten_or_more": {"125 °C": 20}, "C left in broken ligands by its first dose": [15, 14, 15, 15, 17, 18, 17], "at_125_°C_where_the_cycles_give_no_growth": {"left_on_each_nm2": {"O*": 11, "IrO(chd)*": 1.9, "CCHCHCHCHC*": 0.41}, "most_limiting_step": "CCHCHCHCHC* + O* → CCHCHCHCC* + OH*, in the dose and purge of H2O2. Its barrier on the bare face is 1.81 eV. Made ten times faster both ways, it raises the growth a few cycles later from 0.0017 to 0.62, the most of 55 tried that pile up no residue. Over the last 20 of 200 more cycles the mean growth is 0.69 with that haste, and 0.00052 without."}}, "r²SCAN+rVV10": {"outcomes": {"50 to 125 °C": "no growth of Ir, with solid C favoured", "150 to 200 °C": "self-limited growth, with solid C favoured", "225 °C": "self-limited growth, with solid IrO2 favoured", "250 to 550 °C": "self-limited growth", "575 to 650 °C": "etching"}, "°C": [100, 150, 200, 250, 300, 350, 400], "Ir in a cycle": [0, 2.1, 0.55, 0.29, 1.6, 1.8, 1.7], "Ir from the precursor alone, with no sink for its carbon": [0, 0, 0, 0, 0, 0, 0], "Ir from the precursor alone, if its residues can form solids, and its carbon graphite, with no barrier": [0, 0, 0, 0, 0, 0, 0], "still_changing_in_the_last_cycle": "175 to 200 °C", "C left in broken ligands by its first dose": [15, 16, 16, 16, 18, 19, 19], "at_125_°C_where_the_cycles_give_no_growth": {"left_on_each_nm2": {"O*": 12, "CCHCHCHCHC*": 1.5, "IrO(chd)*": 0.89, "CCHCHC*": 0.29}, "most_limiting_step": "Ir(MeCp)(chd)* → Ir(chd)* + (MeCp)*, in the dose and purge of Ir(MeCp)(chd). Its barrier on the bare face is 0.25 eV. Made ten times faster both ways, it raises the growth a few cycles later from 0.0012 to 0.016, the most of 33 tried that pile up no residue. Over the last 20 of 200 more cycles the mean growth is 0.017 with that haste, and 0.0013 without."}}, "optB88-vdW": {"outcomes": {"50 to 75 °C": "no growth of Ir, with solid C favoured", "100 to 200 °C": "self-limited growth, with solid C favoured", "225 to 400 °C": "self-limited growth", "425 to 650 °C": "etching"}, "°C": [100, 150, 200, 250, 300, 350, 400], "Ir in a cycle": [1.2, 2.2, 1.1, 2.5, 2.7, 2.4, 0.6], "Ir from the precursor alone, with no sink for its carbon": [0.018, 0, 0, 0, 0, 0, 0], "Ir from the precursor alone, if its residues can form solids, and its carbon graphite, with no barrier": [0.025, 0, 0, 0, 0, 0, 1.5], "still_changing_in_the_last_cycle": "200 to 225 °C", "C left in broken ligands by its first dose": [13, 16, 16, 17, 18, 19, 18], "at_75_°C_where_the_cycles_give_no_growth": {"left_on_each_nm2": {"O*": 10, "IrO(chd)*": 2.0, "IrO3*": 0.38, "CH2C(O)CHCCHC*": 0.14}}}, "RPBE": {"outcomes": {"50 to 75 °C": "no growth of Ir", "100 to 650 °C": "etching"}, "°C": [100, 150, 200, 250, 300, 350, 400], "Ir in a cycle": [-0.36, -2.2, -8.8, -26, -62, -120, -220], "Ir from the precursor alone, with no sink for its carbon": [0, 0, 0, 0, 0, 0, 0], "Ir from the precursor alone, if its residues can form solids, and its carbon graphite, with no barrier": [0, 0, 0, 0, 0, 0, 0], "C left in broken ligands by its first dose": [0, 0, 0, 0, 0, 0, 0], "at_75_°C_where_the_cycles_give_no_growth": {"left_on_each_nm2": {"O*": 7.4, "IrO2*": 0.25}}}, "rev-vdW-DF2, if every adsorbate crowds every other": {"50 to 225 °C": "no growth of Ir, with solid IrO2 favoured", "250 to 300 °C": "no growth of Ir, with solid C favoured", "325 to 500 °C": "etching, with solid C favoured", "525 to 650 °C": "etching"}}, "one_simulated_cycle": {"about": "Cycle 8 of rev-vdW-DF2's simulation at 300 °C, on each nm². Only the largest amounts are given.", "doses": [{"dose": "Ir(MeCp)(chd)", "gases_given_off_less_taken_up": {"H2O(g)": 5.3, "H2(g)": 1.9, "Ir(MeCp)(chd)(g)": -1.8, "CO2(g)": 0.9, "C6H6(g)": 0.4}, "left_after_its_purge": {"CCHCHCHC*": 2.9, "O*": 2.4, "CCHC*": 0.51, "CHCCHC*": 0.35, "CCHCHC*": 0.16, "C*": 0.11}}, {"dose": "H2O2", "gases_given_off_less_taken_up": {"H2O(g)": 65, "H2O2(g)": -60, "CO2(g)": 18, "O2(g)": 5.7, "H2(g)": 0.075, "IrO3(g)": 0.022}, "left_after_its_purge": {"O*": 9.5}}]}, "simulated_window_up_to_400_°C": {"rev-vdW-DF2": "225 to 350 °C", "r²SCAN+rVV10": "250 to 400 °C", "optB88-vdW": "225 to 400 °C", "RPBE": "none", "agreement": "The functionals disagree on whether there is one.", "rev-vdW-DF2, if every adsorbate crowds every other": "none", "rev-vdW-DF2, if the steps whose tops weren't found have no barrier": "225 to 350 °C", "what the precursor's own deposition leaves of each window if its carbon can also become graphite with no barrier": {"rev-vdW-DF2": "225 to 350 °C", "r²SCAN+rVV10": "250 to 400 °C", "optB88-vdW": "225 to 375 °C"}, "caveat": "Within rev-vdW-DF2's window, a long dose of the precursor by itself favours solid C. It might go on decomposing on that solid, which the model can't show, so a real window may end far lower.", "solids_within_a_cycle": "At 300 °C rev-vdW-DF2 favours solid C after Ir(MeCp)(chd), by 0.67 eV an atom; and IrO2 after H2O2, by 0.45 eV an atom. The model keeps such atoms on top, for another dose to remove, so a real film may be less pure, or that solid.", "self-limited growth, without the window's other conditions": {"rev-vdW-DF2": "150 to 350 °C", "r²SCAN+rVV10": "150 to 400 °C", "optB88-vdW": "100 to 400 °C", "RPBE": "none"}}}